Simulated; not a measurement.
{"formula": "TlBa2(OH)7", "space_group": "C2/c", "property": "lattice thermal conductivity", "of": {"temperature_K": 300}, "method": {"name": "the phonons' Boltzmann equation with three-phonon, four-phonon and isotope scattering, and wave-like tunnelling between branches, on forces from r²SCAN", "program": "The DFT code, phono3py 4.13 and FourPhonon 1.3, with our own scripts for the force constants", "known_error": "In our tests near 300 K, some in PBEsol, crystals that were too anharmonic for this method or had imaginary modes came out at 0.3 to 4 times the measured value."}, "notes": ["The crystal is taken as perfectly ordered, and any mixing of its elements on one kind of site, as in a solid solution, would usually lower the conductivity, and greatly if their masses differ widely.", "Wavevectors q are in the reciprocal axes of the conventional cell.", "The vibrations are calculated without spin–orbit coupling, which can shift them with such heavy atoms.", "The remaining notes are on the crystal's structure and ground state.", "The gap in r²SCAN is typically 20 to 30% too narrow, by our tests."], "caution": "Some of these results are doubtful; see the notes after them.", "values": {"conductivity_W_per_m_K": null}, "structure": {"cell": {"a": 11.915, "b": 6.512, "c": 10.591, "beta": 98.65}, "sites": [["Tl", "4c", 0.25, 0.25, 0], ["Ba", "8f", 0.1197, 0.1885, 0.6327], ["O", "4e", 0, 0.5099, 0.25], ["O", "8f", 0.0972, 0.051, 0.8986], ["O", "8f", 0.1678, 0.4539, 0.4575], ["O", "8f", 0.1894, 0.2081, 0.196], ["H", "4e", 0, 0.362, 0.25], ["H", "8f", 0.1073, 0.4834, 0.3855], ["H", "8f", 0.1322, 0.0603, 0.3577], ["H", "8f", 0.1385, 0.3222, 0.2023]], "relaxed_in": "r²SCAN", "starting_structure": "a calculated one from the Materials Project"}, "ground_state": {"method": "r²SCAN", "program": "dft", "energy_above_hull_meV_per_atom": 0, "magnetic_order": "none"}, "notes_on_the_results": {"notes": ["The conductivity isn't settled, since at 300 K the calculated widths of its phonons are on average 95.0% of their frequencies, counting none as over 100%, and we trust this perturbation theory only up to 8%. Without four-phonon scattering, whose calculated rates are unsure once they are so high, the mean width would be 9.2%. The fitted force constants give no imaginary phonon.", "The solution itself came to 1.16 W/(m K), as a mean over directions. That and the figures below may be far off, and count as no values. In our tests, crystals that were too anharmonic mostly came out at 0.4 to 0.9 times their measured conductivities, but CuI at 4 times. The force constants were fitted to the forces in 70 randomly displaced supercells, with Born charges found by perturbation theory with r²SCAN.", "By direction, the solution came to 0.99 W/(m K) along a, 1.84 along b and 0.63 along c.", "The heat capacity is 2.22 MJ/(m³ K). In displacements as large as classical thermal motion's, the cubic forces are 23% of the harmonic ones. The strongest bonds set that figure, which says little of a loosely held atom. Over all the modes, most of which carry little heat, the phonons' widths are on average 95.0% of their frequencies, and would be 9.2% without four-phonon scattering. Four-phonon collisions make 92% of the scattering of those that carry the heat.", "Half of the heat is carried by phonons below 55 cm⁻¹, and nine tenths below 238, in a spectrum that reaches 3775 and whose widest gap runs from 1149 to 3274. Half is carried by free paths of over 0.06 nm, in modes that hold 2.0% of the heat capacity. Half is carried by phonons that are faster than 1.3 km/s, and half by those that live longer than 0.06 ps. These medians follow whichever modes still carry the heat, so more scattering can raise them. Those figures are of the mean over directions. In the worst one, half of the heat is carried by modes that hold 1.5% of the heat capacity, and the carriers' velocities have a median component that way of 0.80 km/s, and their lifetimes a median of 0.05 ps. In the best, those are 0.93%, 0.85 km/s and 0.05 ps.", "By frequency, in steps of 50 cm⁻¹ from zero, the shares of the heat are 45, 23, 11, 7, 5, 3 and 1%, with 5% above 350. By branch, counted from the lowest at each wavevector, the first 6 carry 4, 24, 4, 11, 9 and 1%, and the other 96 together 46%.", "These are the 8 modes with the largest shares of the heat on this mesh of 126 wavevectors, each with its number of equivalent wavevectors, its frequency, speed and lifetime, and their joint share: branch 2 at q = (1/3, 0, 0), ×2, 21 cm⁻¹, 2.0 km/s, 0.45 ps, 8.0%; branch 2 at q = (1/3, 1/7, 0), ×4, 25 cm⁻¹, 2.1 km/s, 0.13 ps, 4.3%; branch 5 at q = (1/3, 0, 1/3), ×2, 55 cm⁻¹, 2.0 km/s, 0.22 ps, 3.5%; branch 4 at q = (1/3, 0, −1/3), ×2, 44 cm⁻¹, 1.4 km/s, 0.68 ps, 3.3%; branch 4 at q = (1/3, 0, 0), ×2, 34 cm⁻¹, 3.3 km/s, 0.06 ps, 3.0%; branch 2 at q = (0, 2/7, 0), ×2, 28 cm⁻¹, 1.9 km/s, 0.23 ps, 2.5%; branch 5 at q = (0, 0, 1/3), ×2, 43 cm⁻¹, 1.6 km/s, 0.33 ps, 2.2%; branch 2 at q = (1/3, 2/7, 0), ×4, 31 cm⁻¹, 1.7 km/s, 0.11 ps, 1.9%. The modes nearest Γ also stand for the longer waves that the mesh misses, so their shares, and those of the lowest frequencies, depend on the mesh. The four-phonon rates are sampled at random, so the lifetime and share of a mode that is scattered mostly that way can be far off.", "It would be 41% higher without four-phonon scattering, the same with one isotope of each element, and the same by relaxation times. Tunnelling between modes gives 99% of it, or 1.1 W/(m K), which is left out of the shares of the heat above. In grains of 100 nm, whose walls scatter every phonon, it is 1.16 W/(m K), or 100% as much. That includes 1.1 W/(m K) of tunnelling, which was calculated again with the walls' scattering added to the modes' widths. Of the heat in those grains, tunnelling aside, half is carried below 55 cm⁻¹ and nine tenths below 238, and the lowest three branches carry 33%. With tunnelling, the conductivity within such a grain is 0.99 W/(m K) along a, 1.84 along b and 0.63 along c. Tunnelling isn't calculated again for the mean values without four-phonon scattering and with one isotope of each element, but is held at 1.1 W/(m K).", "By the fitted force constants, the lowest optical mode at Γ is 26 cm⁻¹, moving the atoms mostly along b, with 49% of its kinetic energy on Tl, 35% on Ba and 13% on O; and the lowest mode of the waves that double the cell, at the zone-boundary point q = (1, 0, 0), is 21 cm⁻¹, with 57% of its kinetic energy on Tl, 20% on Ba and 19% on O. Under 40 cm⁻¹ the fit can be off by tens of cm⁻¹, and can hide a weak instability. A mode can be low because its atoms are heavy, so these shares needn't show which atom is held most loosely.", "At 300 K its phonons are strongly damped. Heat then also shifts their frequencies, which is left out, and can change the value by a third or more. The widths and the four-phonon share may be too high, and the conductivity too low, since the crystal has stiff bonds, with phonons up to 3775 cm⁻¹, and where such bonds swing, as in a molecular ion, this method can overstate four-phonon scattering. Hydrogen's zero-point motion is large, and its effect on the force constants is left out. In our test, r²SCAN gave LiH 1.5 times its measured conductivity, and NaH 3 times a pressed pellet's.", "In its harmonic spectrum, by frozen waves, a mode at Γ or on the zone's boundary is too soft, beside the calculation's noise, to be sure of its frequency or that it's real."]}, "run_times": {"this_property": ["Drawing of randomly displaced supercells: 3 s on 4 vCPUs (Intel Xeon).", "r²SCAN single point, 74 runs: from 7 s (136 atoms, 2 k-points) to 27 s (170 atoms, 6 k-points) on 16 vCPUs, summing to 16 min.", "r²SCAN DFPT permittivity and Born charges with their ground state (34 atoms, 24 k-points, further k-points of its own for the field's response): 29 s on 16 vCPUs (AMD EPYC).", "phono3py and FourPhonon, phonon Boltzmann transport with three-phonon scattering and randomly sampled four-phonon processes, after a fit of force constants to given forces (34 atoms, 126 three-phonon q-points): 11 min on 16 vCPUs (AMD EPYC).", "Together these used 7.2 vCPU-hours."]}}